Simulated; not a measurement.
{"series": "A molecule breaks one of a surface atom's bonds (the etchant: HF; the surface: Si₀.₅Ge₀.₅(100)-(2×1), with one H on each dimer atom; the site: 5; the bond: to *Si (a back bond); the atom's end groups: F₃; the atom's bonds to the solid: 1; the earlier steps: 2 × HF)", "what_changes": "the proton's relay", "about": "These values are gathered from the members' own records, and the series may have further members that aren't given here. A pair of members is compared in the methods that have both. The methods disagree on it if two put it in opposite orders, each by more than any stated margin, and it's otherwise too close to tell if one is within that margin. Signs are counted likewise. A percentage is null where the mean size is within the margin. Agreement between methods doesn't show that they're right.", "quantities": [{"quantity": "the barrier from the lowest earlier minimum on the surface to the saddle, in eV", "methods_and_checks": ["Plane-wave PAW DFT on slabs in VASP 6.6.1, with no zero-point terms. A learned potential proposed the structures, r²SCAN+rVV10 converged them, and any other method is a single point on those. Where 17 saddles from the same search were set against experiments, mostly for small molecules on silicon and metals, r²SCAN+rVV10's energy from the gas was off by 0.38 eV on average (70% of their mean size), and too low in 16. Against seven measured activation energies of eliminations from silanes, halodisilanes and germanes in the gas, r²SCAN+rVV10 with zero-point terms was off by 0.18 eV on average (8%), and missed our mark on the changes between like reactions (0.28 eV off, or about 100% of their mean size). On those molecules ωB97M-V (7%) and CCSD(T) (5%) met our marks. The highest step of one atom's removal didn't predict the measured activation energies of eight whole etches of Si and SiO₂, and missed our mark. Three of those, all by halogens or their atoms, had a stage for which no path to a stable product was found, and the other five were off by 0.8 eV on average (about 80%). These checks, and any counts of repeated searches, are from calculations in our DFT code, another code. The quickest 26 of 28 steps that were searched afresh in both codes had the same sort of outcome, though in one a search found only a part of the path. Their r²SCAN+rVV10 barriers and other energies differed by a mean 0.018 eV (under 2%), and by at most 0.05 eV but for two reaction energies (0.13 and 0.28 eV), whose searches probably found different products. The other 2 weren't compared. RPBE has no dispersion term, so can put a state that dispersion binds, as it does a large adsorbed molecule, far too high. The methods' agreement is therefore also counted without it. A value “on a cluster” is a hybrid's on the slab, corrected to the named method on a cluster that is cut from it, and so isn't independent of that hybrid's."], "members": [{"member": "H₂O", "note": "Its own record lists a doubt. Earlier steps left its group in a pit, and the value includes the relief of any strain there.", "r²SCAN+rVV10": 2.25, "HSE06-D3(BJ)": 2.53, "rev-vdW-DF2": 2.28, "RPBE": 2.69, "ωB97M-V on a cluster": 2.7}, {"member": "none", "note": "Its own record lists a doubt. Earlier steps left its group in a pit, and the value includes the relief of any strain there.", "r²SCAN+rVV10": 2.09, "CCSD(T) on a cluster": 2.48, "HSE06-D3(BJ)": 2.29, "rev-vdW-DF2": 2.06, "RPBE": 2.17, "ωB97M-V on a cluster": 2.37}], "agreement": {"margin": 0.03, "all methods but RPBE and ωB97M-V on a cluster and CCSD(T) on a cluster": {"on_each_member's_sign": {"agree": 2, "disagree": 0}, "on_each_pair's_order": {"agree": 1, "disagree": 0}}, "all methods": {"on_each_member's_sign": {"agree": 2, "disagree": 0}, "on_each_pair's_order": {"agree": 1, "disagree": 0}}, "HSE06-D3(BJ) against r²SCAN+rVV10": {"on_each_member's_sign": {"agree": 2, "disagree": 0}, "on_each_pair's_order": {"agree": 1, "disagree": 0}, "mean_difference": 0.24, "mean_absolute_difference_as_percent_of_the_mean_size": 11.1, "mean_absolute_difference_in_changes_between_members_as_percent_of_their_mean_size": 50.0}, "rev-vdW-DF2 against r²SCAN+rVV10": {"on_each_member's_sign": {"agree": 2, "disagree": 0}, "on_each_pair's_order": {"agree": 1, "disagree": 0}, "mean_difference": 0.0, "mean_absolute_difference_as_percent_of_the_mean_size": 1.4, "mean_absolute_difference_in_changes_between_members_as_percent_of_their_mean_size": 37.5}, "RPBE against r²SCAN+rVV10": {"on_each_member's_sign": {"agree": 2, "disagree": 0}, "on_each_pair's_order": {"agree": 1, "disagree": 0}, "mean_difference": 0.26, "mean_absolute_difference_as_percent_of_the_mean_size": 12.0, "mean_absolute_difference_in_changes_between_members_as_percent_of_their_mean_size": 225.0}, "ωB97M-V on a cluster against r²SCAN+rVV10": {"on_each_member's_sign": {"agree": 2, "disagree": 0}, "on_each_pair's_order": {"agree": 1, "disagree": 0}, "mean_difference": 0.365, "mean_absolute_difference_as_percent_of_the_mean_size": 16.8, "mean_absolute_difference_in_changes_between_members_as_percent_of_their_mean_size": 106.2}}}, {"quantity": "the largest rise on the whole way from the reactants to the products, any desorption included, in eV", "methods_and_checks": ["Plane-wave PAW DFT on slabs in VASP 6.6.1, with no zero-point terms. A learned potential proposed the structures, r²SCAN+rVV10 converged them, and any other method is a single point on those. Where 17 saddles from the same search were set against experiments, mostly for small molecules on silicon and metals, r²SCAN+rVV10's energy from the gas was off by 0.38 eV on average (70% of their mean size), and too low in 16. Against seven measured activation energies of eliminations from silanes, halodisilanes and germanes in the gas, r²SCAN+rVV10 with zero-point terms was off by 0.18 eV on average (8%), and missed our mark on the changes between like reactions (0.28 eV off, or about 100% of their mean size). On those molecules ωB97M-V (7%) and CCSD(T) (5%) met our marks. The highest step of one atom's removal didn't predict the measured activation energies of eight whole etches of Si and SiO₂, and missed our mark. Three of those, all by halogens or their atoms, had a stage for which no path to a stable product was found, and the other five were off by 0.8 eV on average (about 80%). These checks, and any counts of repeated searches, are from calculations in our DFT code, another code. The quickest 26 of 28 steps that were searched afresh in both codes had the same sort of outcome, though in one a search found only a part of the path. Their r²SCAN+rVV10 barriers and other energies differed by a mean 0.018 eV (under 2%), and by at most 0.05 eV but for two reaction energies (0.13 and 0.28 eV), whose searches probably found different products. The other 2 weren't compared. RPBE has no dispersion term, so can put a state that dispersion binds, as it does a large adsorbed molecule, far too high. The methods' agreement is therefore also counted without it. A value “on a cluster” is a hybrid's on the slab, corrected to the named method on a cluster that is cut from it, and so isn't independent of that hybrid's."], "members": [{"member": "H₂O", "note": "Its own record lists a doubt. Earlier steps left its group in a pit, and the value includes the relief of any strain there.", "r²SCAN+rVV10": 2.25, "HSE06-D3(BJ)": 2.53, "rev-vdW-DF2": 2.28, "RPBE": 2.69, "ωB97M-V on a cluster": 2.7}, {"member": "none", "note": "Its own record lists a doubt. Earlier steps left its group in a pit, and the value includes the relief of any strain there.", "r²SCAN+rVV10": 2.09, "CCSD(T) on a cluster": 2.48, "HSE06-D3(BJ)": 2.29, "rev-vdW-DF2": 2.06, "RPBE": 2.17, "ωB97M-V on a cluster": 2.37}], "agreement": {"margin": 0.03, "all methods but RPBE and ωB97M-V on a cluster and CCSD(T) on a cluster": {"on_each_member's_sign": {"agree": 2, "disagree": 0}, "on_each_pair's_order": {"agree": 1, "disagree": 0}}, "all methods": {"on_each_member's_sign": {"agree": 2, "disagree": 0}, "on_each_pair's_order": {"agree": 1, "disagree": 0}}, "HSE06-D3(BJ) against r²SCAN+rVV10": {"on_each_member's_sign": {"agree": 2, "disagree": 0}, "on_each_pair's_order": {"agree": 1, "disagree": 0}, "mean_difference": 0.24, "mean_absolute_difference_as_percent_of_the_mean_size": 11.1, "mean_absolute_difference_in_changes_between_members_as_percent_of_their_mean_size": 50.0}, "rev-vdW-DF2 against r²SCAN+rVV10": {"on_each_member's_sign": {"agree": 2, "disagree": 0}, "on_each_pair's_order": {"agree": 1, "disagree": 0}, "mean_difference": 0.0, "mean_absolute_difference_as_percent_of_the_mean_size": 1.4, "mean_absolute_difference_in_changes_between_members_as_percent_of_their_mean_size": 37.5}, "RPBE against r²SCAN+rVV10": {"on_each_member's_sign": {"agree": 2, "disagree": 0}, "on_each_pair's_order": {"agree": 1, "disagree": 0}, "mean_difference": 0.26, "mean_absolute_difference_as_percent_of_the_mean_size": 12.0, "mean_absolute_difference_in_changes_between_members_as_percent_of_their_mean_size": 225.0}, "ωB97M-V on a cluster against r²SCAN+rVV10": {"on_each_member's_sign": {"agree": 2, "disagree": 0}, "on_each_pair's_order": {"agree": 1, "disagree": 0}, "mean_difference": 0.365, "mean_absolute_difference_as_percent_of_the_mean_size": 16.8, "mean_absolute_difference_in_changes_between_members_as_percent_of_their_mean_size": 106.2}}}, {"quantity": "the saddle's energy from the gas, in eV", "methods_and_checks": ["Plane-wave PAW DFT on slabs in VASP 6.6.1, with no zero-point terms. A learned potential proposed the structures, r²SCAN+rVV10 converged them, and any other method is a single point on those. Where 17 saddles from the same search were set against experiments, mostly for small molecules on silicon and metals, r²SCAN+rVV10's energy from the gas was off by 0.38 eV on average (70% of their mean size), and too low in 16. Against seven measured activation energies of eliminations from silanes, halodisilanes and germanes in the gas, r²SCAN+rVV10 with zero-point terms was off by 0.18 eV on average (8%), and missed our mark on the changes between like reactions (0.28 eV off, or about 100% of their mean size). On those molecules ωB97M-V (7%) and CCSD(T) (5%) met our marks. The highest step of one atom's removal didn't predict the measured activation energies of eight whole etches of Si and SiO₂, and missed our mark. Three of those, all by halogens or their atoms, had a stage for which no path to a stable product was found, and the other five were off by 0.8 eV on average (about 80%). These checks, and any counts of repeated searches, are from calculations in our DFT code, another code. The quickest 26 of 28 steps that were searched afresh in both codes had the same sort of outcome, though in one a search found only a part of the path. Their r²SCAN+rVV10 barriers and other energies differed by a mean 0.018 eV (under 2%), and by at most 0.05 eV but for two reaction energies (0.13 and 0.28 eV), whose searches probably found different products. The other 2 weren't compared. RPBE has no dispersion term, so can put a state that dispersion binds, as it does a large adsorbed molecule, far too high. The methods' agreement is therefore also counted without it. A value “on a cluster” is a hybrid's on the slab, corrected to the named method on a cluster that is cut from it, and so isn't independent of that hybrid's."], "members": [{"member": "H₂O", "note": "Its own record lists a doubt. Earlier steps left its group in a pit, and the value includes the relief of any strain there.", "r²SCAN+rVV10": 1.19, "HSE06-D3(BJ)": 1.61, "rev-vdW-DF2": 1.31, "RPBE": 2.33, "ωB97M-V on a cluster": 1.82}, {"member": "none", "note": "Its own record lists a doubt. Earlier steps left its group in a pit, and the value includes the relief of any strain there.", "r²SCAN+rVV10": 1.63, "CCSD(T) on a cluster": 2.13, "HSE06-D3(BJ)": 1.91, "rev-vdW-DF2": 1.65, "RPBE": 2.03, "ωB97M-V on a cluster": 2.01}], "agreement": {"margin": 0.03, "all methods but RPBE and ωB97M-V on a cluster and CCSD(T) on a cluster": {"on_each_member's_sign": {"agree": 2, "disagree": 0}, "on_each_pair's_order": {"agree": 1, "disagree": 0}}, "all methods": {"on_each_member's_sign": {"agree": 2, "disagree": 0}, "on_each_pair's_order": {"agree": 0, "disagree": 1}}, "HSE06-D3(BJ) against r²SCAN+rVV10": {"on_each_member's_sign": {"agree": 2, "disagree": 0}, "on_each_pair's_order": {"agree": 1, "disagree": 0}, "mean_difference": 0.35, "mean_absolute_difference_as_percent_of_the_mean_size": 24.8, "mean_absolute_difference_in_changes_between_members_as_percent_of_their_mean_size": 31.8}, "rev-vdW-DF2 against r²SCAN+rVV10": {"on_each_member's_sign": {"agree": 2, "disagree": 0}, "on_each_pair's_order": {"agree": 1, "disagree": 0}, "mean_difference": 0.07, "mean_absolute_difference_as_percent_of_the_mean_size": 5.0, "mean_absolute_difference_in_changes_between_members_as_percent_of_their_mean_size": 22.7}, "RPBE against r²SCAN+rVV10": {"on_each_member's_sign": {"agree": 2, "disagree": 0}, "on_each_pair's_order": {"agree": 0, "disagree": 1}, "mean_difference": 0.77, "mean_absolute_difference_as_percent_of_the_mean_size": 54.6, "mean_absolute_difference_in_changes_between_members_as_percent_of_their_mean_size": 168.2}, "ωB97M-V on a cluster against r²SCAN+rVV10": {"on_each_member's_sign": {"agree": 2, "disagree": 0}, "on_each_pair's_order": {"agree": 1, "disagree": 0}, "mean_difference": 0.505, "mean_absolute_difference_as_percent_of_the_mean_size": 35.8, "mean_absolute_difference_in_changes_between_members_as_percent_of_their_mean_size": 56.8}}}, {"quantity": "the adsorption energy, in eV", "methods_and_checks": ["Plane-wave PAW DFT on slabs in VASP 6.6.1, with no zero-point terms. A learned potential proposed the structures, r²SCAN+rVV10 converged them, and any other method is a single point on those. Where 17 saddles from the same search were set against experiments, mostly for small molecules on silicon and metals, r²SCAN+rVV10's energy from the gas was off by 0.38 eV on average (70% of their mean size), and too low in 16. Against seven measured activation energies of eliminations from silanes, halodisilanes and germanes in the gas, r²SCAN+rVV10 with zero-point terms was off by 0.18 eV on average (8%), and missed our mark on the changes between like reactions (0.28 eV off, or about 100% of their mean size). On those molecules ωB97M-V (7%) and CCSD(T) (5%) met our marks. The highest step of one atom's removal didn't predict the measured activation energies of eight whole etches of Si and SiO₂, and missed our mark. Three of those, all by halogens or their atoms, had a stage for which no path to a stable product was found, and the other five were off by 0.8 eV on average (about 80%). These checks, and any counts of repeated searches, are from calculations in our DFT code, another code. The quickest 26 of 28 steps that were searched afresh in both codes had the same sort of outcome, though in one a search found only a part of the path. Their r²SCAN+rVV10 barriers and other energies differed by a mean 0.018 eV (under 2%), and by at most 0.05 eV but for two reaction energies (0.13 and 0.28 eV), whose searches probably found different products. The other 2 weren't compared. RPBE has no dispersion term, so can put a state that dispersion binds, as it does a large adsorbed molecule, far too high. The methods' agreement is therefore also counted without it. A value “on a cluster” is a hybrid's on the slab, corrected to the named method on a cluster that is cut from it, and so isn't independent of that hybrid's."], "members": [{"member": "H₂O", "note": "Its own record lists a doubt. Earlier steps left its group in a pit, and the value includes the relief of any strain there.", "r²SCAN+rVV10": -1.06, "HSE06-D3(BJ)": -0.92, "rev-vdW-DF2": -0.97, "RPBE": -0.36, "ωB97M-V on a cluster": -0.88}, {"member": "none", "note": "Its own record lists a doubt. Earlier steps left its group in a pit, and the value includes the relief of any strain there.", "r²SCAN+rVV10": -0.46, "CCSD(T) on a cluster": -0.34, "HSE06-D3(BJ)": -0.37, "rev-vdW-DF2": -0.41, "RPBE": -0.14, "ωB97M-V on a cluster": -0.36}], "agreement": {"margin": 0.03, "all methods but RPBE and ωB97M-V on a cluster and CCSD(T) on a cluster": {"on_each_member's_sign": {"agree": 2, "disagree": 0}, "on_each_pair's_order": {"agree": 1, "disagree": 0}}, "all methods": {"on_each_member's_sign": {"agree": 2, "disagree": 0}, "on_each_pair's_order": {"agree": 1, "disagree": 0}}, "HSE06-D3(BJ) against r²SCAN+rVV10": {"on_each_member's_sign": {"agree": 2, "disagree": 0}, "on_each_pair's_order": {"agree": 1, "disagree": 0}, "mean_difference": 0.115, "mean_absolute_difference_as_percent_of_the_mean_size": 15.1, "mean_absolute_difference_in_changes_between_members_as_percent_of_their_mean_size": 8.3}, "rev-vdW-DF2 against r²SCAN+rVV10": {"on_each_member's_sign": {"agree": 2, "disagree": 0}, "on_each_pair's_order": {"agree": 1, "disagree": 0}, "mean_difference": 0.07, "mean_absolute_difference_as_percent_of_the_mean_size": 9.2, "mean_absolute_difference_in_changes_between_members_as_percent_of_their_mean_size": 6.7}, "RPBE against r²SCAN+rVV10": {"on_each_member's_sign": {"agree": 2, "disagree": 0}, "on_each_pair's_order": {"agree": 1, "disagree": 0}, "mean_difference": 0.51, "mean_absolute_difference_as_percent_of_the_mean_size": 67.1, "mean_absolute_difference_in_changes_between_members_as_percent_of_their_mean_size": 63.3}, "ωB97M-V on a cluster against r²SCAN+rVV10": {"on_each_member's_sign": {"agree": 2, "disagree": 0}, "on_each_pair's_order": {"agree": 1, "disagree": 0}, "mean_difference": 0.14, "mean_absolute_difference_as_percent_of_the_mean_size": 18.4, "mean_absolute_difference_in_changes_between_members_as_percent_of_their_mean_size": 13.3}}}, {"quantity": "the reaction energy, in eV", "methods_and_checks": ["Plane-wave PAW DFT on slabs in VASP 6.6.1, with no zero-point terms. A learned potential proposed the structures, r²SCAN+rVV10 converged them, and any other method is a single point on those. Where 17 saddles from the same search were set against experiments, mostly for small molecules on silicon and metals, r²SCAN+rVV10's energy from the gas was off by 0.38 eV on average (70% of their mean size), and too low in 16. Against seven measured activation energies of eliminations from silanes, halodisilanes and germanes in the gas, r²SCAN+rVV10 with zero-point terms was off by 0.18 eV on average (8%), and missed our mark on the changes between like reactions (0.28 eV off, or about 100% of their mean size). On those molecules ωB97M-V (7%) and CCSD(T) (5%) met our marks. The highest step of one atom's removal didn't predict the measured activation energies of eight whole etches of Si and SiO₂, and missed our mark. Three of those, all by halogens or their atoms, had a stage for which no path to a stable product was found, and the other five were off by 0.8 eV on average (about 80%). These checks, and any counts of repeated searches, are from calculations in our DFT code, another code. The quickest 26 of 28 steps that were searched afresh in both codes had the same sort of outcome, though in one a search found only a part of the path. Their r²SCAN+rVV10 barriers and other energies differed by a mean 0.018 eV (under 2%), and by at most 0.05 eV but for two reaction energies (0.13 and 0.28 eV), whose searches probably found different products. The other 2 weren't compared. RPBE has no dispersion term, so can put a state that dispersion binds, as it does a large adsorbed molecule, far too high. The methods' agreement is therefore also counted without it. A value “on a cluster” is a hybrid's on the slab, corrected to the named method on a cluster that is cut from it, and so isn't independent of that hybrid's. A relay comes back unchanged, so it can't change this energy. Any differences here only show which forms of the surface and the product each case's search found."], "members": [{"member": "H₂O", "note": "Its own record lists a doubt. Earlier steps left its group in a pit, and the value includes the relief of any strain there.", "r²SCAN+rVV10": 0.25, "HSE06-D3(BJ)": 0.32, "rev-vdW-DF2": 0.33, "RPBE": -0.34, "ωB97M-V on a cluster": 0.22}, {"member": "none", "note": "Its own record lists a doubt. Earlier steps left its group in a pit, and the value includes the relief of any strain there.", "r²SCAN+rVV10": 0.25, "CCSD(T) on a cluster": 0.11, "HSE06-D3(BJ)": 0.32, "rev-vdW-DF2": 0.33, "RPBE": -0.33, "ωB97M-V on a cluster": 0.2}], "agreement": {"margin": 0.03, "all methods but RPBE and ωB97M-V on a cluster and CCSD(T) on a cluster": {"on_each_member's_sign": {"agree": 2, "disagree": 0}, "on_each_pair's_order": {"agree": 0, "disagree": 0, "too_close_to_tell": 1}}, "all methods": {"on_each_member's_sign": {"agree": 0, "disagree": 2}, "on_each_pair's_order": {"agree": 0, "disagree": 0, "too_close_to_tell": 1}}, "HSE06-D3(BJ) against r²SCAN+rVV10": {"on_each_member's_sign": {"agree": 2, "disagree": 0}, "on_each_pair's_order": {"agree": 0, "disagree": 0, "too_close_to_tell": 1}, "mean_difference": 0.07, "mean_absolute_difference_as_percent_of_the_mean_size": 28.0, "mean_absolute_difference_in_changes_between_members_as_percent_of_their_mean_size": null}, "rev-vdW-DF2 against r²SCAN+rVV10": {"on_each_member's_sign": {"agree": 2, "disagree": 0}, "on_each_pair's_order": {"agree": 0, "disagree": 0, "too_close_to_tell": 1}, "mean_difference": 0.08, "mean_absolute_difference_as_percent_of_the_mean_size": 32.0, "mean_absolute_difference_in_changes_between_members_as_percent_of_their_mean_size": null}, "RPBE against r²SCAN+rVV10": {"on_each_member's_sign": {"agree": 0, "disagree": 2}, "on_each_pair's_order": {"agree": 0, "disagree": 0, "too_close_to_tell": 1}, "mean_difference": -0.585, "mean_absolute_difference_as_percent_of_the_mean_size": 234.0, "mean_absolute_difference_in_changes_between_members_as_percent_of_their_mean_size": null}, "ωB97M-V on a cluster against r²SCAN+rVV10": {"on_each_member's_sign": {"agree": 2, "disagree": 0}, "on_each_pair's_order": {"agree": 0, "disagree": 0, "too_close_to_tell": 1}, "mean_difference": -0.04, "mean_absolute_difference_as_percent_of_the_mean_size": 16.0, "mean_absolute_difference_in_changes_between_members_as_percent_of_their_mean_size": null}}}]}